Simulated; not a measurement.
{"formula": "Rb3KBr4", "space_group": "Cmmm", "property": "spin–orbit splittings at the band edges", "method": {"name": "r²SCAN with spin–orbit coupling", "program": "dft", "known_error": "In our tests on 11 semiconductors with no atom heavier than tellurium, r²SCAN's split-off energies were typically 5% under the measured ones (in Carrier and Wei, arXiv:cond-mat/0403409), while its gaps are usually too narrow, and its spin splittings have had only one test against measurement (Sakano et al., arXiv:1205.3005)."}, "notes": ["The bands, and so the gap, were made self-consistent with spin–orbit coupling, with no atom moved.", "The crystal has an inversion, which with time reversal keeps every level twofold, so no band's spins are split.", "The remaining notes are on the crystal's structure and ground state.", "The gap of a halide in r²SCAN+rVV10 is typically 25 to 35% too narrow, by our tests."], "caution": "Some of these results are doubtful; see the notes after them.", "structure": {"cell": {"a": 9.585, "b": 13.547, "c": 4.787}, "sites": [["Rb", "2a", 0, 0, 0], ["Rb", "4f", 0.25, 0.25, 0.5], ["K", "2b", 0.5, 0, 0], ["Br", "4h", 0.2584, 0, 0.5], ["Br", "4i", 0, 0.2544, 0]], "relaxed_in": "r²SCAN+rVV10", "starting_structure": "a calculated one from the Alexandria database"}, "values": {"r²SCAN_gap_without_the_coupling_eV": 5.0, "r²SCAN_gap_with_the_coupling_eV": 4.84, "valence_top_at": "Γ", "conduction_bottom_at": "Γ", "valence_spin_splitting_meV": 0, "valence_spin_splitting_coefficient_α_eV_Å": 0, "conduction_spin_splitting_meV": 0, "conduction_spin_splitting_coefficient_α_eV_Å": 0}, "ground_state": {"method": "r²SCAN+rVV10", "program": "dft", "energy_above_hull_meV_per_atom": 6, "magnetic_order": "none"}, "notes_on_the_results": {"notes": ["Without the coupling, the valence edge at Γ has three levels within 1.7 meV. With it, the second pair of levels there lies 3.1 meV lower than the first, and the third 204 meV lower. The closest fit to one threefold level has a split-off energy of 202 meV. That doesn't count as a value, since without the coupling another level lies only 194 meV beyond them, and may be among those pairs.", "Without the coupling, the conduction edge isn't a threefold level that lies clear of the other bands, so it gets no split-off energy."]}, "run_times": {"this_property": ["r²SCAN single point, 2 runs (8 atoms): 6 s (32 k-points) and 8 s (120 k-points) on 4 vCPUs (AMD EPYC).", "r²SCAN single point with band energies, 2 runs (8 atoms, 32 k-points): 6 s (bands at 4 k-points) and 10 s (bands at 64 k-points) on 4 vCPUs (AMD EPYC).", "r²SCAN+SOC single point with band energies (8 atoms, 32 k-points, with a search for the band edges over many further k-points): 9 s on 16 vCPUs (AMD EPYC).", "Together these used 4.4 vCPU-minutes."]}}